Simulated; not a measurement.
{"series": "On fluorinated wurtzite ZnO(10-10), with 11.9 F per nm², one Zn atom takes one Me₂amd after another", "what_changes": "their number", "about": "These values are gathered from the members' own records, and the series may have further members that aren't given here. A pair of members is compared in the methods that have both. The methods disagree on it if two put it in opposite orders, each by more than any stated margin, and it's otherwise too close to tell if one is within that margin. Signs are counted likewise. A percentage is null where the mean size is within the margin. Agreement between methods doesn't show that they're right.", "quantities": [{"quantity": "the energy to take up the last ligand from its acid, in eV", "methods_and_checks": ["A model of a step in thermal atomic layer etching. Materials and reagents are varied systematically, so this pair needn't be a known or workable etch. Each value is the energy of its equation's right side less the left, so a large positive one is a very unfavourable step. What isn't in square brackets is a gas. Each gas is the one written molecule, though some would condense or form dimers, as those of Al and Ga do strongly. Plane-wave PAW DFT, with no zero-point terms. Learned potentials proposed the structures, r²SCAN+rVV10 converged them, and any other method is a single point on those. RPBE has no dispersion term, so can put a state that dispersion binds, as it does a large adsorbed molecule, far too high. This sort missed our check against the temperatures at which chlorosilanes and TiCl₄ begin to etch fluoride powders, which tests only an order. Over 17 cases, the energy of an atom's whole removal from one flat face in r²SCAN+rVV10 put 28 of 38 like pairs (74%) in the measured order, where the mark was 75% and chance gives 50%. Those cases rest on seven slabs, and no other ligand or sort of surface was tested. With two or more ligands on the atom, one search alone can miss a far lower form. "], "members": [{"member": "1", "note": "[surface] + H(Me₂amd) → [Zn with 1 Me₂amd] + HF. With 1 Me₂amd, 1 of the surface's own O has changed site. That state's energy includes this, on which the methods can differ much. With 1 Me₂amd, the Zn atom has moved 4.6 Å from its site, and is already partly removed. Me₂amd is N,N'-dimethylacetamidinate. The whole face can rebuild to a lower form.", "r²SCAN+rVV10": -0.76, "HSE06-D3(BJ)": -0.68, "rev-vdW-DF2": -0.6, "RPBE": 0.37, "ωB97M-V": -0.75}, {"member": "2", "note": "[Zn with 1 Me₂amd] + H(Me₂amd) → [Zn with 2 Me₂amd] + HF. With 1 Me₂amd, 1 of the surface's own O has changed site. That state's energy includes this, on which the methods can differ much. With 1 Me₂amd, the Zn atom has moved 4.6 Å from its site, and is already partly removed. With 2 Me₂amd, 1 of the surface's own O has changed site. That state's energy includes this, on which the methods can differ much. With 2 Me₂amd, the Zn atom has moved 4.2 Å from its site, and is already partly removed. Me₂amd is N,N'-dimethylacetamidinate. The whole face can rebuild to a lower form. Its own record lists a doubt.", "r²SCAN+rVV10": -0.68, "HSE06-D3(BJ)": -0.6, "rev-vdW-DF2": -0.48, "RPBE": 0.87, "ωB97M-V": -0.71}], "agreement": {"margin": 0.03, "all methods but RPBE": {"on_each_member's_sign": {"agree": 2, "disagree": 0}, "on_each_pair's_order": {"agree": 1, "disagree": 0}}, "all methods": {"on_each_member's_sign": {"agree": 0, "disagree": 2}, "on_each_pair's_order": {"agree": 1, "disagree": 0}}, "HSE06-D3(BJ) against r²SCAN+rVV10": {"on_each_member's_sign": {"agree": 2, "disagree": 0}, "on_each_pair's_order": {"agree": 1, "disagree": 0}, "mean_difference": 0.08, "mean_absolute_difference_as_percent_of_the_mean_size": 11.1, "mean_absolute_difference_in_changes_between_members_as_percent_of_their_mean_size": 0.0}, "rev-vdW-DF2 against r²SCAN+rVV10": {"on_each_member's_sign": {"agree": 2, "disagree": 0}, "on_each_pair's_order": {"agree": 1, "disagree": 0}, "mean_difference": 0.18, "mean_absolute_difference_as_percent_of_the_mean_size": 25.0, "mean_absolute_difference_in_changes_between_members_as_percent_of_their_mean_size": 50.0}, "ωB97M-V against r²SCAN+rVV10": {"on_each_member's_sign": {"agree": 2, "disagree": 0}, "on_each_pair's_order": {"agree": 1, "disagree": 0}, "mean_difference": -0.01, "mean_absolute_difference_as_percent_of_the_mean_size": 2.8, "mean_absolute_difference_in_changes_between_members_as_percent_of_their_mean_size": 50.0}, "RPBE against r²SCAN+rVV10": {"on_each_member's_sign": {"agree": 0, "disagree": 2}, "on_each_pair's_order": {"agree": 1, "disagree": 0}, "mean_difference": 1.34, "mean_absolute_difference_as_percent_of_the_mean_size": 186.1, "mean_absolute_difference_in_changes_between_members_as_percent_of_their_mean_size": 525.0}}}, {"quantity": "the energy for the atom to leave with its ligands, in eV", "methods_and_checks": ["A model of a step in thermal atomic layer etching. Materials and reagents are varied systematically, so this pair needn't be a known or workable etch. Each value is the energy of its equation's right side less the left, so a large positive one is a very unfavourable step. What isn't in square brackets is a gas. Each gas is the one written molecule, though some would condense or form dimers, as those of Al and Ga do strongly. Plane-wave PAW DFT, with no zero-point terms. Learned potentials proposed the structures, r²SCAN+rVV10 converged them, and any other method is a single point on those. RPBE has no dispersion term, so can put a state that dispersion binds, as it does a large adsorbed molecule, far too high. This sort missed our check against the temperatures at which chlorosilanes and TiCl₄ begin to etch fluoride powders, which tests only an order. Over 17 cases, the energy of an atom's whole removal from one flat face in r²SCAN+rVV10 put 28 of 38 like pairs (74%) in the measured order, where the mark was 75% and chance gives 50%. Those cases rest on seven slabs, and no other ligand or sort of surface was tested. With two or more ligands on the atom, one search alone can miss a far lower form. "], "members": [{"member": "1", "note": "[Zn with 1 Me₂amd] → [vacancy] + ZnF(Me₂amd). With 1 Me₂amd, 1 of the surface's own O has changed site. That state's energy includes this, on which the methods can differ much. With 1 Me₂amd, the Zn atom has moved 4.6 Å from its site, and is already partly removed. Around the vacancy, 1 of the surface's own O has changed site. That state's energy includes this, on which the methods can differ much. The whole face can rebuild to a lower form.", "r²SCAN+rVV10": 3.38, "HSE06-D3(BJ)": 3.09, "rev-vdW-DF2": 2.73, "RPBE": 1.07, "ωB97M-V": 3.29}, {"member": "2", "note": "[Zn with 2 Me₂amd] → [vacancy] + Zn(Me₂amd)₂. With 2 Me₂amd, 1 of the surface's own O has changed site. That state's energy includes this, on which the methods can differ much. With 2 Me₂amd, the Zn atom has moved 4.2 Å from its site, and is already partly removed. Around the vacancy, 1 of the surface's own O has changed site. That state's energy includes this, on which the methods can differ much. The whole face can rebuild to a lower form. Its own record lists a doubt.", "r²SCAN+rVV10": 4.13, "HSE06-D3(BJ)": 3.73, "rev-vdW-DF2": 3.35, "RPBE": 0.49, "ωB97M-V": 4.11}], "agreement": {"margin": 0.03, "all methods but RPBE": {"on_each_member's_sign": {"agree": 2, "disagree": 0}, "on_each_pair's_order": {"agree": 1, "disagree": 0}}, "all methods": {"on_each_member's_sign": {"agree": 2, "disagree": 0}, "on_each_pair's_order": {"agree": 0, "disagree": 1}}, "HSE06-D3(BJ) against r²SCAN+rVV10": {"on_each_member's_sign": {"agree": 2, "disagree": 0}, "on_each_pair's_order": {"agree": 1, "disagree": 0}, "mean_difference": -0.345, "mean_absolute_difference_as_percent_of_the_mean_size": 9.2, "mean_absolute_difference_in_changes_between_members_as_percent_of_their_mean_size": 14.7}, "rev-vdW-DF2 against r²SCAN+rVV10": {"on_each_member's_sign": {"agree": 2, "disagree": 0}, "on_each_pair's_order": {"agree": 1, "disagree": 0}, "mean_difference": -0.715, "mean_absolute_difference_as_percent_of_the_mean_size": 19.0, "mean_absolute_difference_in_changes_between_members_as_percent_of_their_mean_size": 17.3}, "ωB97M-V against r²SCAN+rVV10": {"on_each_member's_sign": {"agree": 2, "disagree": 0}, "on_each_pair's_order": {"agree": 1, "disagree": 0}, "mean_difference": -0.055, "mean_absolute_difference_as_percent_of_the_mean_size": 1.5, "mean_absolute_difference_in_changes_between_members_as_percent_of_their_mean_size": 9.3}, "RPBE against r²SCAN+rVV10": {"on_each_member's_sign": {"agree": 2, "disagree": 0}, "on_each_pair's_order": {"agree": 0, "disagree": 1}, "mean_difference": -2.97, "mean_absolute_difference_as_percent_of_the_mean_size": 79.2, "mean_absolute_difference_in_changes_between_members_as_percent_of_their_mean_size": 177.3}}}, {"quantity": "the energy of the whole removal from this site, in eV", "methods_and_checks": ["A model of a step in thermal atomic layer etching. Materials and reagents are varied systematically, so this pair needn't be a known or workable etch. Each value is the energy of its equation's right side less the left, so a large positive one is a very unfavourable step. What isn't in square brackets is a gas. Each gas is the one written molecule, though some would condense or form dimers, as those of Al and Ga do strongly. Plane-wave PAW DFT, with no zero-point terms. Learned potentials proposed the structures, r²SCAN+rVV10 converged them, and any other method is a single point on those. RPBE has no dispersion term, so can put a state that dispersion binds, as it does a large adsorbed molecule, far too high. This sort missed our check against the temperatures at which chlorosilanes and TiCl₄ begin to etch fluoride powders, which tests only an order. Over 17 cases, the energy of an atom's whole removal from one flat face in r²SCAN+rVV10 put 28 of 38 like pairs (74%) in the measured order, where the mark was 75% and chance gives 50%. Those cases rest on seven slabs, and no other ligand or sort of surface was tested. With two or more ligands on the atom, one search alone can miss a far lower form. "], "members": [{"member": "1", "note": "[surface] + H(Me₂amd) → [vacancy] + ZnF(Me₂amd) + HF. Around the vacancy, 1 of the surface's own O has changed site. That state's energy includes this, on which the methods can differ much. The whole face can rebuild to a lower form.", "r²SCAN+rVV10": 2.62, "HSE06-D3(BJ)": 2.41, "rev-vdW-DF2": 2.14, "RPBE": 1.44, "ωB97M-V": 2.54}, {"member": "2", "note": "[surface] + 2 H(Me₂amd) → [vacancy] + Zn(Me₂amd)₂ + 2 HF. Around the vacancy, 1 of the surface's own O has changed site. That state's energy includes this, on which the methods can differ much. The whole face can rebuild to a lower form. Its own record lists a doubt.", "r²SCAN+rVV10": 2.69, "HSE06-D3(BJ)": 2.45, "rev-vdW-DF2": 2.27, "RPBE": 1.74, "ωB97M-V": 2.65}], "agreement": {"margin": 0.03, "all methods but RPBE": {"on_each_member's_sign": {"agree": 2, "disagree": 0}, "on_each_pair's_order": {"agree": 1, "disagree": 0}}, "all methods": {"on_each_member's_sign": {"agree": 2, "disagree": 0}, "on_each_pair's_order": {"agree": 1, "disagree": 0}}, "HSE06-D3(BJ) against r²SCAN+rVV10": {"on_each_member's_sign": {"agree": 2, "disagree": 0}, "on_each_pair's_order": {"agree": 1, "disagree": 0}, "mean_difference": -0.225, "mean_absolute_difference_as_percent_of_the_mean_size": 8.5, "mean_absolute_difference_in_changes_between_members_as_percent_of_their_mean_size": 42.9}, "rev-vdW-DF2 against r²SCAN+rVV10": {"on_each_member's_sign": {"agree": 2, "disagree": 0}, "on_each_pair's_order": {"agree": 1, "disagree": 0}, "mean_difference": -0.45, "mean_absolute_difference_as_percent_of_the_mean_size": 16.9, "mean_absolute_difference_in_changes_between_members_as_percent_of_their_mean_size": 85.7}, "ωB97M-V against r²SCAN+rVV10": {"on_each_member's_sign": {"agree": 2, "disagree": 0}, "on_each_pair's_order": {"agree": 1, "disagree": 0}, "mean_difference": -0.06, "mean_absolute_difference_as_percent_of_the_mean_size": 2.3, "mean_absolute_difference_in_changes_between_members_as_percent_of_their_mean_size": 57.1}, "RPBE against r²SCAN+rVV10": {"on_each_member's_sign": {"agree": 2, "disagree": 0}, "on_each_pair's_order": {"agree": 1, "disagree": 0}, "mean_difference": -1.06, "mean_absolute_difference_as_percent_of_the_mean_size": 40.1, "mean_absolute_difference_in_changes_between_members_as_percent_of_their_mean_size": 328.6}}}]}